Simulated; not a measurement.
{"formula": "Ba3CuIn", "space_group": "C2/m", "property": "magnetic ground state among collinear orders", "method": {"name": "r²SCAN", "program": "dft", "known_error": "On metals with no moment on V to Ni or in an f shell in our tests, it told rightly whether a magnet has a net moment or is an antiferromagnet in 4 of 7, gave moments to 7 of 18 that have no magnetic order, and made weak magnets' moments several times too large. Its competing phases and elements may have used any of our builds. Put on one zero, their energies agreed within 0.13 meV per atom in nine of ten, but about one magnetic run in fifty ended in another state."}, "notes": ["The moments are spins alone, and a site's is that within a sphere whose radius is about 0.4 of its atom's shortest bond.", "r²SCAN can give a metal moments that are too large, or that the real one lacks, and can choose the wrong order."], "caution": "Some of these results are doubtful; see the notes after them.", "values": {"magnetic_order": "ferromagnetic", "kind_of_order_is_decided_in_this_method": true, "net_moment_μB_per_formula_unit": 0.22, "magnetisation_T": 0.012, "site_moments_μB": {"In": 0.2}, "spin_polarisation_at_fermi_level_percent": -49, "list_of_orders": [{"order": "parallel spins", "energy_meV_per_magnetic_atom": 0}, {"order": "spins opposed in all of the In–In pairs at 6.17 Å", "energy_meV_per_magnetic_atom": 7.7}, {"order": "spins opposed in 2/3 of the In–In pairs at 6.17 Å (0.2 μB on only half of the In)", "energy_meV_per_magnetic_atom": 11.7}, {"order": "no moments", "energy_meV_per_magnetic_atom": 56}]}, "structure": {"cell": {"a": 19.42, "b": 4.447, "c": 10, "beta": 92.49}, "sites": [["Ba", "4i", 0.0392, 0, 0.3271], ["Ba", "4i", 0.2498, 0, 0.6987], ["Ba", "4i", 0.3911, 0, 0.0527], ["Cu", "4i", 0.2302, 0, 0.032], ["In", "4i", 0.3896, 0, 0.4164]], "relaxed_in": "r²SCAN", "starting_structure": "a calculated one from the Alexandria database"}, "ground_state": {"method": "r²SCAN", "program": "dft", "energy_above_hull_meV_per_atom": 85}, "notes_on_the_results": {"notes": ["By their coarse meshes of k-points, the list's energies can be several meV off.", "The polarisation is averaged over about 0.1 eV, and is negative since it favours the minority spin.", "This is the lowest state found from 15 collinear starts. The list's distances and energies, per In, are from rougher runs with fewer k-points, on the structure relaxed from parallel spins. With the two compared states relaxed and with the full k-points, the best other state lies 7.2 meV per In higher."]}}